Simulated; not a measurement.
{"formula": "Eu(SCN)2", "space_group": "C2/c", "property": "lattice thermal conductivity", "of": {"temperature_K": 600}, "method": {"name": "the phonons' Boltzmann equation with three-phonon, four-phonon and isotope scattering but none by spins, and wave-like tunnelling between branches, on forces from r²SCAN", "program": "The DFT code, phono3py 4.13 and FourPhonon 1.3, with our own scripts for the force constants", "known_error": "In our tests near 300 K, some in PBEsol, crystals that were too anharmonic for this method or had imaginary modes came out at 0.3 to 4 times the measured value."}, "notes": ["The forces are those of the ferromagnetic state that was calculated, at 0 K. Heat that the spins carry is left out, and so is their scattering of phonons. That scattering would lower the lattice's part, above all where the spins are disordered. In our test at 300 K, MnF₂, MnO and MnTe, and NiO and Fe₂O₃ with a U, came out at 0.7 to 1.4 times their measured conductivities, but Cr₂O₃ at 3.4 times.", "Wavevectors q are in the reciprocal axes of the conventional cell.", "The remaining notes are on the crystal's structure and ground state.", "r²SCAN can make the volume of a compound of divalent Eu 5% too small.", "r²SCAN puts europium's filled 4f states too high, so the real gap may be much wider than r²SCAN's.", "r²SCAN can choose the wrong magnetic order, or give one to a crystal that really has none."], "caution": "Some of these results are doubtful; see the notes after them.", "values": {"conductivity_W_per_m_K": null}, "structure": {"cell": {"a": 9.819, "b": 6.549, "c": 8.029, "beta": 90.67}, "sites": [["Eu", "4e", 0, 0.0933, 0.25], ["C", "8f", 0.1178, 0.361, 0.8963], ["N", "8f", 0.0579, 0.2183, 0.9477], ["S", "8f", 0.2021, 0.4467, 0.3228]], "relaxed_in": "r²SCAN", "starting_structure": "a measured one from the Crystallography Open Database"}, "ground_state": {"method": "r²SCAN", "program": "dft", "energy_above_hull_meV_per_atom": 199, "magnetic_order": "ferromagnetic"}, "notes_on_the_results": {"notes": ["The conductivity isn't settled, since the calculation gives its phonons a mean width of 38.4% of their frequencies, counting none as over 100%, which is too wide for the method, whose limit is 8%. That width may be the method's error, since the crystal has stiff bonds, with phonons up to 2104 cm⁻¹, and where such bonds swing, as in a molecular ion, this method can overstate four-phonon scattering. Without four-phonon scattering, whose calculated rates are unsure once they are so high, the mean width would be 3.9%. The fitted force constants give no imaginary phonon.", "The solution itself came to 0.82 W/(m K), as a mean over directions. That and the figures below may be far off, and count as no values. In our tests, crystals that were too anharmonic mostly came out at 0.4 to 0.9 times their measured conductivities, but CuI at 4 times. The force constants were fitted to the forces in 100 randomly displaced supercells, with Born charges found by perturbation theory with PBEsol+U, on the crystal as relaxed in that, with a U of 8.8 eV on Eu.", "By direction, the solution came to 0.72 W/(m K) along a, 1.16 along b and 0.59 along c, and its principal values are 0.35, 0.95 and 1.16. The lowest lies 39° from c.", "The heat capacity is 1.96 MJ/(m³ K). In displacements as large as classical thermal motion's, the cubic forces are 25% of the harmonic ones. The strongest bonds set that figure, which says little of a loosely held atom. Over all the modes, most of which carry little heat, the phonons' widths are on average 38.4% of their frequencies, and would be 3.9% without four-phonon scattering. Four-phonon collisions make 47% of the scattering of those that carry the heat.", "Half of the heat is carried by phonons below 30 cm⁻¹, and nine tenths below 97, in a spectrum that reaches 2104 and whose widest gap runs from 809 to 2061. Half is carried by free paths of over 8.2 nm, in modes that hold 0.33% of the heat capacity. Half is carried by phonons that are faster than 2.2 km/s, and half by those that live longer than 2.9 ps. These medians follow whichever modes still carry the heat, so more scattering can raise them. Those figures are of the mean over directions. In the worst one, half of the heat is carried by modes that hold 0.26% of the heat capacity, and the carriers' velocities have a median component that way of 1.4 km/s, and their lifetimes a median of 3.4 ps. In the best, those are 0.15%, 1.9 km/s and 2.6 ps.", "By frequency, in steps of 20 cm⁻¹ from zero, the shares of the heat are 27, 43, 16, 3, 1, 2 and 4%, with 4% above 140. By branch, counted from the lowest at each wavevector, the first 6 carry 29, 33, 22, 3, 1 and 1%, and the other 36 together 12%.", "These are the 8 modes with the largest shares of the heat on this mesh of 630 wavevectors, each with its number of equivalent wavevectors, its frequency, speed and lifetime, and their joint share: branch 3 at q = (1/5, 0, 0), ×2, 25 cm⁻¹, 3.7 km/s, 7.7 ps, 4.0%; branch 2 at q = (0, 0, 1/7), ×2, 15 cm⁻¹, 2.5 km/s, 18 ps, 3.7%; branch 3 at q = (0, 1/9, 0), ×2, 22 cm⁻¹, 3.8 km/s, 7.9 ps, 3.3%; branch 1 at q = (0, 0, 1/7), ×2, 11 cm⁻¹, 2.0 km/s, 26 ps, 3.3%; branch 2 at q = (0, 1/9, 0), ×2, 18 cm⁻¹, 3.0 km/s, 12 ps, 3.0%; branch 1 at q = (0, 1/9, 1/7), ×4, 18 cm⁻¹, 2.5 km/s, 7.6 ps, 2.6%; branch 2 at q = (1/5, 0, 0), ×2, 19 cm⁻¹, 2.8 km/s, 8.5 ps, 2.5%; branch 2 at q = (0, 1/9, 1/7), ×4, 19 cm⁻¹, 2.3 km/s, 8.6 ps, 2.4%. The modes nearest Γ also stand for the longer waves that the mesh misses, so their shares, and those of the lowest frequencies, depend on the mesh. The four-phonon rates are sampled at random, so the lifetime and share of a mode that is scattered mostly that way can be far off.", "It would be 68% higher without four-phonon scattering, the same with one isotope of each element, and the same by relaxation times. Tunnelling between modes gives 65% of it, or 0.53 W/(m K), which is left out of the shares of the heat above. Our own correction for the longest sound waves, which phono3py's mesh samples poorly, gives 7% of the conductivity. In grains of 100 nm, whose walls scatter every phonon, it is 0.78 W/(m K), or 95% as much. That includes 0.53 W/(m K) of tunnelling, which was calculated again with the walls' scattering added to the modes' widths. Of the heat in those grains, tunnelling aside, half is carried below 33 cm⁻¹ and nine tenths below 114, and the lowest three branches carry 81%. With tunnelling, the conductivity within such a grain is 0.68 W/(m K) along a, 1.12 along b and 0.55 along c. Tunnelling isn't calculated again for the mean values without four-phonon scattering and with one isotope of each element, but is held at 0.53 W/(m K).", "By the fitted force constants, the lowest optical mode at Γ is 44 cm⁻¹, moving the atoms mostly along a, with 86% of its kinetic energy on Eu and 12% on S; and the lowest mode of the waves that double the cell, at q = (0, 0, 1/2), is 34 cm⁻¹, moving the atoms mostly along a, with 74% of its kinetic energy on Eu and 17% on S. Under 40 cm⁻¹ the fit can be off by tens of cm⁻¹, and can hide a weak instability. A mode can be low because its atoms are heavy, so these shares needn't show which atom is held most loosely.", "At 600 K its phonons are strongly damped. Heat then also shifts their frequencies, which is left out, and can change the value by a third or more. The widths and the four-phonon share may be too high, and the conductivity too low, since the crystal has stiff bonds, with phonons up to 2104 cm⁻¹, and where such bonds swing, as in a molecular ion, this method can overstate four-phonon scattering.", "A separate calculation of its harmonic spectrum, by frozen waves, found no imaginary mode at its own wavevectors."]}, "run_times": {"this_property": ["Drawing of randomly displaced supercells: 2 s on 4 vCPUs (AMD EPYC).", "r²SCAN single point, 104 runs (spin-polarised): from 14 s (42 atoms, 2×2×2 k-mesh) to 74 s (70 atoms, 18 k-points) on 16 vCPUs, summing to 47 min.", "PBEsol+U single point (14 atoms, 45 k-points, spin-polarised): 7 s on 4 vCPUs (AMD EPYC).", "PBEsol+U single point (14 atoms, 144 k-points, spin-polarised): 11 s on 16 vCPUs (Intel Xeon).", "PBEsol+U relaxation (14 atoms, 45 k-points, spin-polarised, 6 steps): 11 s on 16 vCPUs (AMD EPYC).", "PBEsol+U single point with band energies, 3 runs (14 atoms, 144 k-points, spin-polarised): from 11 s (bands at 11 k-points) to 17 s (bands at 106 k-points) on 16 vCPUs (AMD EPYC), summing to 43 s.", "PBEsol+U DFPT permittivity and Born charges with their ground state (14 atoms, 48 k-points, further k-points of its own for the field's response, spin-polarised): 27 s on 16 vCPUs (AMD EPYC).", "phono3py and FourPhonon, phonon Boltzmann transport with three-phonon scattering and randomly sampled four-phonon processes, after a fit of force constants to given forces (14 atoms, 630 three-phonon q-points): 7.6 min on 16 vCPUs (AMD EPYC).", "Together these used 15 vCPU-hours."]}}